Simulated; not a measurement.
{"formula": "Na2RuBr6", "space_group": "P2_1/c", "property": "magnetic ground state among collinear orders", "method": {"name": "r²SCAN+rVV10", "program": "dft", "known_error": "On insulators without a U in our tests, it told rightly whether a magnet has a net moment or is an antiferromagnet in 124 of 135, missed measured ordered moments by 0.4 μB on average, and gave an order to 9 of 22 that really have none. Its competing phases and elements may have used any of our builds. Put on one zero, their energies agreed within 0.13 meV per atom in nine of ten, but about one magnetic run in fifty ended in another state."}, "notes": ["The moments are spins alone, and a site's is that within a sphere whose radius is about 0.4 of its atom's shortest bond. That holds only a third to three quarters of a 4d or 5d ion's spin.", "A label such as Br1 counts that element's sites, in the structure's order.", "Without a U, the gap in r²SCAN+rVV10 of a compound with moments on an open d shell can be several times too narrow."], "caution": "Some of these results are doubtful; see the notes after them.", "values": {"magnetic_order": "antiferromagnetic", "kind_of_order_is_decided_in_this_method": true, "net_moment_μB_per_formula_unit": 0.0, "site_moments_μB": {"Ru": [1.38, -1.38], "Br1": [0.03, -0.03], "Br2": [0.06, -0.06]}, "list_of_orders": [{"order": "the ground state's order (spins opposed in none of the Ru–Ru pairs at 6.80 Å, half at 6.87 Å, half at 7.07 Å and all at 7.11 Å)", "energy_meV_per_magnetic_atom": -1.1}, {"order": "parallel spins", "energy_meV_per_magnetic_atom": 0}, {"order": "spins opposed in none of the Ru–Ru pairs at 6.80 Å, half at 6.87 Å, half at 7.07 Å and none at 7.11 Å", "energy_meV_per_magnetic_atom": 0.6}, {"order": "spins opposed in all of the Ru–Ru pairs at 6.80 Å, all at 6.87 Å, none at 7.07 Å and none at 7.11 Å", "energy_meV_per_magnetic_atom": 0.7}]}, "structure": {"cell": {"a": 6.798, "b": 7.11, "c": 11.766, "beta": 122.88}, "sites": [["Na", "4e", 0.3034, 0.0995, 0.7672], ["Ru", "2a", 0, 0, 0], ["Br", "4e", 0.1187, 0.0195, 0.2411], ["Br", "4e", 0.2235, 0.7035, 0.0506], ["Br", "4e", 0.3551, 0.1888, 0.0571]], "relaxed_in": "r²SCAN+rVV10", "starting_structure": "a calculated one from the Alexandria database"}, "ground_state": {"method": "r²SCAN+rVV10", "program": "dft", "energy_above_hull_meV_per_atom": 0}, "notes_on_the_results": {"notes": ["By their coarse meshes of k-points, the list's energies can be several meV off.", "Spins are parallel out to 6.80 Å, and opposed in half of the Ru–Ru pairs at 6.87 Å and in half at 7.07 Å. The spins form (010) layers 3.6 Å apart, two up and two down. With its spins parallel, the net moment is 2.00 μB per formula unit, which counts the spin outside the spheres too.", "This is the lowest state found from nine collinear starts. The list's distances and energies, per Ru, are from rougher runs with fewer k-points, on the structure relaxed from parallel spins. With the full k-points, and relaxed only where that promised a gain, this state lies 1.1 meV per Ru below parallel spins. Relaxing this order promised next to no gain, so its structure is the one to which the parallel start relaxed. The list leaves out further states, from +1.0 up.", "The ground state leaves out spin–orbit coupling, which is strong on Ru, and can change or remove the moments, and with them the order and any gap."]}}